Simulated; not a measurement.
{"formula": "AgNbF6", "space_group": "R-3", "property": "orbital make-up of the electronic states", "method": {"name": "r²SCAN, with Löwdin's projections of the states", "program": "our DFT code", "known_error": "In our tests on 61 crystals, our DFT code and VASP agreed within 0.05 eV on a centre and 1 point on a share nine times in ten, but another choice of orbitals often changes a share by 10 to 60% of itself, and typically moves a centre by 0.1 eV, or by 0.3 for an early metal's d and 0.7 for a metal's p."}, "notes": ["Our DFT code projects the states on free atoms' orbitals, made orthogonal by Löwdin's method, and our own script averages over energy, so counts and shares are approximate.", "A shell's centre is the mean energy of the middle 80% of its filled states, over all its element's atoms, and its marks are the means around their 10% and 90% points. Its count includes its share of the bonds, so a formally empty shell has one too.", "What a shell has below the lowest energy that is counted, as in the 2s bands of N, O and F, is left out, so its count can be short.", "Energies are from the valence-band top, and states are counted down to −12 eV. A shell may have gaps between its marks, so its centre is a mean and needn't be a level. Weight in a distant band can pull a mark far out, and the centre too.", "The shares of the highest filled and the lowest empty state are means over any states that are degenerate with them. Those within 0.3 eV can differ, since a flatter band nearby can outweigh that state.", "The rest of the states lies in shells that aren't named, such as most elements' outer s, or in no orbital, as between the atoms. Most metals' empty p shells aren't projected on, so their neighbours' counts and shares take in part of that weight.", "The remaining notes are on the crystal's structure and ground state.", "r²SCAN puts Cu's and Ag's filled d levels too high, so such a compound's gap is typically 1 to 2 eV too narrow, and can close."], "values": {"filled_shells": {"Ag 4d": {"electrons_per_atom": 9.9, "centre_eV": -0.52, "lower_mark_eV": -1.6, "upper_mark_eV": -0.1}, "Nb 4d": {"electrons_per_atom": 2.2, "centre_eV": -5.78, "lower_mark_eV": -6.5, "upper_mark_eV": -4.8}, "F 2p": {"electrons_per_atom": 5.5, "centre_eV": -4.29, "lower_mark_eV": -6.0, "upper_mark_eV": -3.3}}, "shares_within_0.3_eV_of_the_valence_band_top_percent": {"Ag 4d": 87, "F 2p": 10, "Nb 4d": 1, "the rest": 1}, "shares_within_0.3_eV_of_the_conduction_band_bottom_percent": {"Nb 4d": 70, "F 2p": 23, "the rest": 7}, "shares_of_the_highest_filled_state_percent": {"Ag 4d": 86, "F 2p": 13, "the rest": 1}, "shares_of_the_lowest_empty_state_percent": {"Nb 4d": 69, "F 2p": 17, "the rest": 13}}, "structure": {"cell": {"a": 5.269, "c": 16.011}, "sites": [["Ag", "3a", 0, 0, 0], ["Nb", "3b", 0, 0, 0.5], ["F", "18f", -0.0013, 0.2936, 0.5694]], "relaxed_in": "r²SCAN", "starting_structure": "a calculated one from the Alexandria database"}, "ground_state": {"method": "r²SCAN", "program": "our DFT code", "energy_above_hull_meV_per_atom": 5, "magnetic_order": "none"}, "notes_on_the_results": {"notes": ["The remaining notes are on the crystal's structure and ground state.", "The crystal lies 5 meV per atom above another structure of this formula, one from the Materials Project in space group P4_2/mcm."]}, "run_times": {"this_property": ["Our DFT code, r²SCAN single point with density of states (8 atoms, 6×6×6 k-mesh, 13×13×13 k-mesh for the density of states): 12 s on 16 vCPUs (AMD EPYC)."]}}